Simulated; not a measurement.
{"material": "R-3c Zr₃O(11-23) on Fm-3m TaC(100)", "family": "joints between two conductors", "design": {"substrate": "TaC", "film": "Zr3O", "fit": 1}, "method": "One abrupt interface between two stoichiometric slabs in vacuum, at 0 K, with the film strained to the substrate. Indices are on the axes of each space group's standard setting. Each crystal was relaxed beforehand in r²SCAN+rVV10 in VASP. The learned potential PET-MAD ranked its faces and endings, and with D3 chose the arrangement, and but for magnetic metals and some other magnets set the film's thinning and inner displacements and each slab's far face, which DFT holds as they are. r²SCAN+rVV10 in our DFT code (PAW, 480 eV, dipole correction) relaxed up to 6 Å on each side of the interface, and the same atoms of each slab alone, for up to three pairs of endings. The values are those of the pair with the highest work of separation less the cost of its two cuts, which is the potential's less what the bare slabs gain in DFT.", "check_against_measurements": {"summary": "The works were compared with published values for 30 pairs. The 6 pairs of solid elements, whose values rest on estimated surface energies, were 0.27 J/m² off (root mean square), but the 24 of a metal on a carbide, nitride or boride, mostly measured as liquid drops and then raised by 28% (the median by which the solid metals' calculated surface energies exceed their liquids' measured surface tensions), were 1.3 J/m² too high on average, and their differences hardly beat predicting none (1.15 against 1.26 J/m²). The work functions of 41 faces, nearly all of elements, were 0.31 eV off, and 0.11 eV too low on average. Works between other compounds, and the distance, are unchecked. About a fifth of the library was added after this comparison: most of its magnets, ordered alloys and semimetals, every crystal of over 24 atoms, and those with Pr, Nd or a noble gas.", "properties": {"work of separation": {"bar": "missed, with an error in a change of 1.18 J/m², against a bar of 0.45 and 1.44 for predicting no change", "least_change_taken_as_resolved": "1.45 J/m²"}, "contact potential": {"bar": "missed, with an error in a change of 0.41 eV, against a bar of 0.30 and 0.82 for predicting no change", "least_change_taken_as_resolved": "0.45 eV"}}}, "warnings": ["Nothing tests how far the two crystals would react in time, or whether this interface could be grown. Other faces, endings or oxygen contents can give very different values."], "substrate": {"formula": "TaC", "space_group": "Fm-3m", "lattice_lengths_A": [4.455, 4.455, 4.455], "face": "(100)", "cells_in_the_ending": 1, "outer_planes_before_relaxing": "TaC, TaC at 2.2 Å", "on_the_relaxed_bare_face": "each element's outermost atom lies at a depth of 0.0 Å for C and 0.2 Å for Ta", "bare_work_function_eV": 3.65}, "film": {"formula": "Zr3O", "space_group": "R-3c", "lattice_lengths_A": [5.644, 5.644, 15.541], "face": "(11-23)", "cells_in_the_ending": 1, "outer_planes_before_relaxing": "Zr₃O, Zr₃ at 0.4 Å, O at 1.5 Å, Zr₃O at 2.5 Å", "on_the_relaxed_bare_face": "each element's outermost atom lies at a depth of 0.0 Å for O and 0.0 Å for Zr", "note": "The lattice lengths are the unstrained crystal's, and the bare levels the strained film's.", "bare_work_function_eV": 3.83}, "fit": "1 cell of Zr₃O(11-23) on 6 of TaC(100), with [01-1-1] along [011], in 59.5 Å² and 112 atoms; the film is strained by +4.5% and −1.2% in the plane and −1.0% along its normal", "values": {"work_of_separation_J_per_m2": 3.72, "shortest_distance_across_A": 2.24, "contact_potential_eV": 0.18}, "standard_errors": {}, "definitions": {"work_of_separation_J_per_m2": "The energy to part the interface into two relaxed slabs, with the film still strained.", "shortest_distance_across_A": "The shortest distance between an atom of the substrate and one of the film.", "contact_potential_eV": "The film's work function less the substrate's, on the bare faces that join."}, "search": ["the learned potential PET-MAD, with D3's dispersion, relaxed 32 placings of 2 pairs of endings, and has a work of separation of 3.81 J/m² for this one", "TaC ends, before relaxing and in one cell of its face, in TaC, TaC at 2.2 Å", "Zr₃O ends, before relaxing and in one cell of its face, in Zr₃O, Zr₃ at 0.4 Å, O at 1.5 Å, Zr₃O at 2.5 Å"], "other_endings": ["in the same DFT with Zr₃O ending in O, Zr₃O at 1.1 Å, Zr₃ at 1.4 Å, O at 2.5 Å, which ranks 0.16 J/m² behind: contact potential +0.04 eV and work of separation 3.55 J/m², with a bare work function of 3.69 eV for Zr₃O and Zr–C nearest across (its joined cell's furthest atom, of O, moved 2.30 Å; less sure, for a rearranged joined cell)"], "bonding": "shortest distance across 2.24 Å (Zr–C, the film's atom first); contacts within 1.17 times their covalent radii and 0.7 Å of both atoms' shortest: Zr–C 13.4 per nm² at 2.24–2.77 Å, O–Ta 1.7 per nm² at 2.33 Å, Zr–Ta 6.7 per nm² at 2.95–3.15 Å", "structure": {"cell_A": [[-6.301, 0.0, 0.0], [-3.15, -9.451, 0.0], [0.0, 0.0, 38.4]], "symbols": "Ta C Ta C Ta C Ta C Ta C Ta C Ta C Ta C Ta C Ta C Ta C Ta C Ta C Ta C Ta C Ta C Ta C Ta C Ta C Ta C Ta C Ta C Ta C Ta C Ta C Ta C Ta C Ta C Ta C Ta C Ta C Ta C Ta C Ta C Ta C Ta C O Zr Zr Zr O Zr Zr Zr O Zr Zr Zr O Zr Zr Zr O Zr Zr Zr O Zr Zr Zr O Zr Zr Zr O Zr Zr Zr O Zr Zr Zr O Zr Zr Zr", "substrate_atoms": 72, "positions_from_the_learned_potential_A": [[-4.72, -4.72, 7.25], [-6.3, -3.15, 7.03], [-6.3, -6.3, 9.39], [-4.72, -4.73, 9.31], [-4.73, -4.73, 11.56], [-3.15, -6.3, 11.56], [-6.3, -6.3, 13.77], [-4.73, -4.73, 13.78], [-4.71, -4.71, 16.02], [-6.3, -6.31, 15.99], [-6.32, -6.31, 18.11], [-4.73, -4.73, 18.22], [-4.72, -1.57, 7.25], [-9.45, -9.45, 7.03], [-6.3, -3.15, 9.39], [-4.72, -1.57, 9.31], [-4.73, -1.58, 11.56], [-3.15, -3.15, 11.56], [-6.31, -3.15, 13.77], [-4.73, -1.58, 13.82], [-4.72, -1.58, 16.08], [-6.3, -3.15, 15.99], [-6.27, -3.14, 18.12], [-4.73, -1.58, 18.54], [-7.87, -4.72, 7.25], [-3.15, -3.15, 7.03], [-3.15, -6.3, 9.39], [-7.88, -4.73, 9.31], [-1.58, -4.73, 11.56], [-6.3, -6.3, 11.56], [-3.15, -6.3, 13.76], [-7.88, -4.73, 13.79], [-1.57, -4.71, 16.04], [-3.15, -6.3, 15.99], [-3.14, -6.3, 18.14], [-7.84, -4.72, 18.28], [-1.57, -1.57, 7.25], [-6.3, -9.45, 7.03], [-3.15, -3.15, 9.39], [-1.57, -1.57, 9.31], [-1.58, -1.58, 11.56], [-6.3, -3.15, 11.56], [-3.15, -3.15, 13.76], [-1.58, -1.58, 13.82], [-1.57, -1.58, 16.09], [-3.14, -3.14, 15.96], [-3.12, -3.2, 18.1], [-1.57, -1.57, 18.52], [-4.72, -7.87, 7.25], [-6.3, -6.3, 7.03], [-3.15, -0.0, 9.39], [-4.72, -7.88, 9.31], [-4.73, -7.88, 11.56], [-0.0, 0.0, 11.56], [-6.3, -9.45, 13.76], [-4.73, -7.88, 13.79], [-4.72, -7.9, 16.02], [-3.15, -0.0, 15.98], [-3.19, -0.01, 18.11], [-4.75, -7.89, 18.24], [-7.87, -7.87, 7.25], [-3.15, -6.3, 7.03], [-6.3, -0.0, 9.39], [-7.88, -7.88, 9.31], [-7.88, -7.88, 11.56], [-3.15, 0.0, 11.56], [-3.15, -9.45, 13.76], [-7.88, -7.87, 13.79], [-7.89, -7.89, 16.03], [-6.3, -0.01, 15.98], [-3.16, -9.42, 18.11], [-7.88, -7.88, 18.28], [-2.3, -2.57, 31.37], [-5.56, -0.04, 30.4], [-6.79, -3.25, 30.59], [-7.58, -6.3, 30.44], [-5.64, -5.15, 30.53], [-3.59, -3.9, 30.34], [-2.45, -0.86, 30.19], [-4.47, -7.01, 30.09], [-8.82, -7.62, 29.15], [-5.74, -5.01, 28.15], [-6.88, -8.23, 28.17], [-4.62, -1.92, 28.14], [-2.6, -0.71, 27.94], [-3.74, -8.97, 27.76], [-2.64, -5.83, 27.76], [-1.49, -2.63, 27.7], [-5.86, -3.23, 26.73], [-2.83, -0.6, 25.72], [-3.93, -3.83, 25.73], [-4.88, -6.94, 25.68], [-2.84, -5.77, 25.5], [-7.1, -4.61, 25.31], [-6.0, -1.49, 25.28], [-8.05, -7.72, 25.26], [-6.1, -8.28, 24.26], [-3.06, -5.78, 23.18], [-4.19, -8.95, 23.27], [-1.84, -2.63, 23.19], [-6.19, -1.38, 23.02], [-4.21, -0.18, 22.93], [-6.22, -6.45, 22.84], [-4.99, -3.25, 22.92], [-3.13, -3.89, 21.85], [-6.31, -1.47, 20.7], [-7.76, -4.56, 20.56], [-8.03, -7.82, 20.54], [-6.27, -6.25, 20.6], [-4.58, -4.81, 20.45], [-3.19, -1.71, 20.58], [-4.83, -8.04, 20.46]], "relaxed_positions_A": [[-4.72, -4.72, 7.25], [-6.3, -3.15, 7.03], [-6.3, -6.3, 9.39], [-4.72, -4.73, 9.31], [-4.73, -4.73, 11.56], [-3.15, -6.3, 11.56], [-6.31, -6.3, 13.79], [-4.73, -4.72, 13.77], [-4.72, -4.72, 16.0], [-6.3, -6.3, 16.01], [-6.31, -6.3, 18.16], [-4.72, -4.72, 18.23], [-4.72, -1.57, 7.25], [-9.45, -9.45, 7.03], [-6.3, -3.15, 9.39], [-4.72, -1.57, 9.31], [-4.73, -1.58, 11.56], [-3.15, -3.15, 11.56], [-6.31, -3.14, 13.81], [-4.73, -1.58, 13.79], [-4.72, -1.57, 16.01], [-6.3, -3.16, 16.0], [-6.28, -3.12, 18.12], [-4.72, -1.57, 18.59], [-7.87, -4.72, 7.25], [-3.15, -3.15, 7.03], [-3.15, -6.3, 9.39], [-7.88, -4.73, 9.31], [-1.58, -4.73, 11.56], [-6.3, -6.3, 11.56], [-3.15, -6.3, 13.79], [-7.87, -4.73, 13.77], [-1.58, -4.72, 16.01], [-3.15, -6.3, 16.0], [-3.15, -6.29, 18.12], [-7.85, -4.71, 18.28], [-1.57, -1.57, 7.25], [-6.3, -9.45, 7.03], [-3.15, -3.15, 9.39], [-1.57, -1.57, 9.31], [-1.58, -1.58, 11.56], [-6.3, -3.15, 11.56], [-3.14, -3.17, 13.81], [-1.57, -1.57, 13.79], [-1.58, -1.58, 16.03], [-3.15, -3.15, 15.97], [-3.12, -3.17, 18.09], [-1.57, -1.57, 18.53], [-4.72, -7.87, 7.25], [-6.3, -6.3, 7.03], [-3.15, -0.0, 9.39], [-4.72, -7.88, 9.31], [-4.73, -7.88, 11.56], [0.0, 0.0, 11.56], [-6.3, -9.46, 13.81], [-4.73, -7.87, 13.77], [-4.71, -7.89, 16.01], [-3.15, 0.01, 16.0], [-3.18, -0.03, 18.11], [-4.74, -7.88, 18.25], [-7.87, -7.87, 7.25], [-3.15, -6.3, 7.03], [-6.3, -0.0, 9.39], [-7.88, -7.88, 9.31], [-7.88, -7.88, 11.56], [-3.15, 0.0, 11.56], [-3.15, -9.43, 13.81], [-7.87, -7.88, 13.77], [-7.88, -7.88, 16.01], [-6.3, -0.0, 15.99], [-3.16, -9.44, 18.11], [-7.89, -7.88, 18.28], [-2.29, -2.58, 31.42], [-5.54, -0.05, 30.46], [-6.77, -3.26, 30.64], [-7.57, -6.31, 30.5], [-5.63, -5.16, 30.59], [-3.57, -3.91, 30.39], [-2.44, -0.87, 30.25], [-4.46, -7.02, 30.14], [-8.81, -7.64, 29.2], [-5.72, -5.02, 28.21], [-6.87, -8.24, 28.22], [-4.6, -1.93, 28.2], [-2.59, -0.72, 28.0], [-3.72, -8.98, 27.81], [-2.63, -5.84, 27.81], [-1.47, -2.65, 27.76], [-5.84, -3.24, 26.78], [-2.81, -0.61, 25.77], [-3.92, -3.84, 25.78], [-4.87, -6.95, 25.74], [-2.82, -5.78, 25.55], [-7.08, -4.62, 25.37], [-5.99, -1.51, 25.33], [-8.03, -7.73, 25.32], [-6.07, -8.28, 24.31], [-3.06, -5.77, 23.25], [-4.18, -8.93, 23.33], [-1.82, -2.63, 23.23], [-6.18, -1.38, 23.07], [-4.19, -0.2, 22.98], [-6.23, -6.45, 22.85], [-4.96, -3.24, 22.98], [-3.12, -3.88, 21.87], [-6.28, -1.46, 20.79], [-7.77, -4.54, 20.58], [-8.01, -7.87, 20.56], [-6.27, -6.25, 20.49], [-4.6, -4.74, 20.46], [-3.21, -1.75, 20.67], [-4.83, -8.03, 20.48]], "largest_force_eV_per_A": 0.054}, "run_times": ["structure search with the learned potential PET-MAD and D3 (112 atoms): 213 s on 16 vCPUs (AMD EPYC).", "r²SCAN+rVV10 relaxation of a slab in our DFT code, 5 runs (40 to 112 atoms): 73 to 588 s each on 16 vCPUs (AMD EPYC).", "r²SCAN+rVV10 single point of a slab in our DFT code, 5 runs (40 to 112 atoms): 44 to 501 s each on 16 vCPUs (AMD EPYC, Intel Xeon)."]}